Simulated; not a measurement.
{"formula": "Hf3TiC2As2", "space_group": "P3m1", "property": "electric field gradients and quadrupole couplings", "method": {"name": "r²SCAN", "program": "dft", "known_error": "In our tests on 74 crystals, 83 quadrupole couplings of various elements lay typically 10% from the measured ones, and within 25% four times in five, though small ones can be far off."}, "notes": ["The gradients are for atoms at rest. Vzz is the tensor's principal value of largest size. A coupling is the size of eQVzz/h, for the isotope's tabulated quadrupole moment Q (Stone, IAEA, INDC(NDS)-0833, 2021). A site's number counts its element's sites in the structure's order.", "Spin–orbit coupling is left out, which can move the gradients at and beside Hf. In our tests it moved some heavy elements' by next to nothing, and Bi's in Bi₂Se₃ by over half."], "values": {"sites": {"Hf1": {"Vzz_1e21_V_per_m2": 0.89, "asymmetry": 0.0, "isotope": "177Hf", "quadrupole_coupling_size_MHz": 72.8, "highest_NQR_line_MHz": 15.6}, "Hf2": {"Vzz_1e21_V_per_m2": -1.85, "asymmetry": 0.0, "isotope": "177Hf", "quadrupole_coupling_size_MHz": 151, "highest_NQR_line_MHz": 32.3}, "Hf3": {"Vzz_1e21_V_per_m2": -2.25, "asymmetry": 0.0, "isotope": "177Hf", "quadrupole_coupling_size_MHz": 183, "highest_NQR_line_MHz": 39.3}, "Ti": {"Vzz_1e21_V_per_m2": -1.13, "asymmetry": 0.0, "isotope": "49Ti", "quadrupole_coupling_size_MHz": 6.78, "highest_NQR_line_MHz": 1.45}, "C1": {"Vzz_1e21_V_per_m2": 0.16, "asymmetry": 0.0}, "C2": {"Vzz_1e21_V_per_m2": 0.17, "asymmetry": 0.0}, "As1": {"Vzz_1e21_V_per_m2": -3.7, "asymmetry": 0.0, "Vzz_axis": "along c", "isotope": "75As", "quadrupole_coupling_size_MHz": 27.8, "highest_NQR_line_MHz": 13.9}, "As2": {"Vzz_1e21_V_per_m2": -1.93, "asymmetry": 0.0, "Vzz_axis": "along c", "isotope": "75As", "quadrupole_coupling_size_MHz": 14.5, "highest_NQR_line_MHz": 7.25}}}, "structure": {"cell": {"a": 3.401, "c": 12.158}, "sites": [["Hf", "1a", 0, 0, 0], ["Hf", "1a", 0, 0, 0.3072], ["Hf", "1b", "1/3", "2/3", 0.5118], ["Ti", "1b", "1/3", "2/3", 0.8064], ["C", "1c", "2/3", "1/3", 0.4094], ["C", "1c", "2/3", "1/3", 0.9006], ["As", "1a", 0, 0, 0.6667], ["As", "1b", "1/3", "2/3", 0.1538]], "relaxed_in": "r²SCAN", "starting_structure": "a calculated one from the Open Quantum Materials Database"}, "ground_state": {"method": "r²SCAN", "program": "dft", "energy_above_hull_meV_per_atom": 39, "magnetic_order": "none"}, "notes_on_the_results": {"notes": ["By Löwdin's projections, As1's p orbital along the axis of Vzz holds 1.34 electrons, and the two across it 1.26 each on average; As2's p orbital along the axis of Vzz holds 1.32 electrons, and the two across it 1.26 each on average. These counts move charge from anions to cations, so they compare only between sites with like neighbours, and to about 0.03 electron. In our tests an imbalance of under 0.2 electron followed the gradient poorly.", "At Hf1, Hf2, Hf3, Ti, C1 and C2, a coarser mesh of k-points may change the gradient by up to a quarter, or by 0.04 × 10²¹ V/m² where it is small."]}, "run_times": {"this_property": ["r²SCAN single point with electric field gradients, 2 runs (8 atoms): 26 s (1,800 k-points) and 30 s (4,032 k-points) on 16 vCPUs (AMD EPYC).", "r²SCAN single point (8 atoms, 900 k-points): 51 s on 4 vCPUs (AMD EPYC).", "Together these used 18 vCPU-minutes."]}}